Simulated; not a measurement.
{"formula": "Pt2Ge", "space_group": "I4/mmm", "property": "relaxed structure and formation energy", "method": {"name": "r²SCAN", "program": "our DFT code", "known_error": "On alloys and other crystals with few anions or none in our tests, it missed measured formation enthalpies by 0.05 eV per atom and volumes by 1.5% on average. Its competing phases and elements may have used one too. Put on one zero, their energies agreed within 0.13 meV per atom in nine of ten, but about one magnetic run in fifty ended in another state."}, "notes": ["A learned potential took the relaxation's first steps, and DFT finished it. No distortion of lower symmetry was looked for, except any that an order of spins or orbitals brings, so the crystal may be unstable against one.", "The values with spin–orbit coupling rest on a further run, with no atom moved. All the others leave it out. In our tests on six compounds, our DFT code and VASP differed by 0.01 eV per atom on average in the coupling's effect on the formation energy.", "The hull is built from a list of measured and predicted phases of these elements, in the same method. Most of those were relaxed by a learned potential and then loosely by DFT, which in a few left the potential's cell as it was.", "In our tests the cohesive energies of 22 transition metals missed by 0.4 eV per atom on average, and a compound carries its elements' errors in proportion.", "The states at the Fermi level are averaged over about 0.1 eV.", "The formation energy is relative to fcc Pt and diamond Ge."], "structure": {"cell": {"a": 3.971, "c": 6.32}, "sites": [["Pt", "4d", 0, 0.5, 0.25], ["Ge", "2a", 0, 0, 0]], "relaxed_in": "r²SCAN", "before_relaxation": {"source": "a calculated one from the Alexandria database", "space_group": "I4/mmm", "cell": {"a": 4, "c": 6.4}, "sites": [["Pt", "4d", 0, 0.5, 0.25], ["Ge", "2a", 0, 0, 0]]}}, "values": {"formation_energy_eV_per_atom": -0.428, "energy_above_hull_meV_per_atom": 0, "cohesive_energy_eV_per_atom": 5.51, "band_gap_eV": 0.0, "states_at_fermi_level_per_eV_per_atom": 0.25, "unenhanced_sommerfeld_coefficient_mJ_per_K2_per_mol_of_atoms": 0.59, "density_g_per_cm3": 15.42, "volume_Å3_per_atom": 16.61, "magnetic_order": "none", "formation_energy_with_spin_orbit_eV_per_atom": -0.384, "band_gap_with_spin_orbit_eV": 0.0, "states_at_fermi_level_with_spin_orbit_per_eV_per_atom": 0.26, "dimensions_of_bonding": 3, "is_polar": false, "nearest_neighbours_Å": {"Pt–Ge": 2.54}, "neighbours": {"Pt": "4 Ge at 2.54 Å and 6 Pt (4 at 2.81 and 2 at 3.16 Å)", "Ge": "8 Pt at 2.54 Å [cube]"}, "shortest_distances_of_other_pairs_Å": {"Ge–Ge": 3.97}, "lowest_mixture_of_other_formulas": [{"formula": "Pt5Ge2", "space_group": "C2/c", "share_of_atoms": 0.583, "formation_energy_eV_per_atom": -0.363, "structure_is_from": "OQMD"}, {"formula": "Pt3Ge2", "space_group": "Pnma", "share_of_atoms": 0.417, "formation_energy_eV_per_atom": -0.439, "structure_is_from": "the Materials Project"}], "energy_above_that_mixture_meV_per_atom": -33}, "notes_on_the_results": {"notes": ["Learned potentials relaxed some other structures of this formula and put them higher, and DFT didn't calculate them. The nearest are in space groups P-62m, Pnma and P6_3/mmc, and are estimated to lie about 70, 80 and 210 meV per atom higher.", "The relaxed crystal is itself among the listed phases, one built by analogy with a form of Pt₂Si.", "No lower state came from starting with parallel spins."]}, "run_times": {"relaxation_and_ground_state": ["The learned potential PET-MAD, first guess at the structure, which DFT may not use (3 atoms): 17 s on 4 vCPUs (Intel Xeon).", "Our DFT code, r²SCAN single point, 4 runs (3 atoms): from 4 s to 6 s (both of those: 9×9×9 k-mesh, spin-polarised, light settings) on 4 vCPUs (AMD EPYC), summing to 21 s.", "Our DFT code, r²SCAN relaxation (3 atoms, 800 k-points, 5 steps): 6 s on 4 vCPUs (AMD EPYC).", "Our DFT code, r²SCAN relaxation (3 atoms, 17×17×17 k-mesh, 5 steps): 7 s on 16 vCPUs (AMD EPYC).", "Our DFT code, r²SCAN single point with band energies (3 atoms, 10×10×10 k-mesh, bands at 424 k-points): 6 s on 4 vCPUs (AMD EPYC).", "Our DFT code, r²SCAN single point with density of states (3 atoms, 15×15×15 k-mesh): 14 s on 4 vCPUs (AMD EPYC).", "Our DFT code, r²SCAN+SOC single point with density of states (3 atoms, 15×15×15 k-mesh): 11 s on 16 vCPUs (AMD EPYC).", "Together these used 9.1 vCPU-minutes."]}}